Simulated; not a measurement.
{"guest": "Pt", "face": "hexagonal MoSi₂(10-11)", "about": "Pt in place of Si, from the face inwards. That bears on whether it gathers at the face of a growing film of MoSi2, or is buried in it. The face was cut from the crystal with a = 4.61, c = 6.60 Å, with Si outermost.", "method": "Plane-wave PAW DFT in VASP 6.6.1, with its usual datasets at 450 eV. rev-vdW-DF2 made the structures, from the proposals of the learned potential PET-MAD. RPBE, BEEF-vdW and r²SCAN+rVV10 are single points on those, with all lengths scaled to each one's own lattice. The face is an ideal one, in a small cell with no other defect, and energies are electronic unless they say otherwise. The slab is Mo18Si40, 10.2 Å thick with its lowest 18 atoms held, in a cell of 0.71 nm² by 23.8 Å. Its k-mesh is 3×3 for structures and 4×4 shifted for energies, which are extrapolated from a Gaussian smearing of 0.2 eV, and have a dipole correction. The slab's runs have no spin, and each state was tested for a magnet from one start in rev-vdW-DF2. Against rev-vdW-DF2's, lengths are +0.5% in RPBE, +0.0% in BEEF-vdW, -0.5% in r²SCAN+rVV10. The guest is counted from solid Pt, and the atom that it replaces from solid Si, which needn't be in equilibrium with this compound.", "search": "One Si atom was replaced in each of 4 of its planes. At each site, PET-MAD relaxed 32 starts up to 1.5 Å off the site, and DFT the lowest one or two that stayed within 2.4 Å of it and left the other atoms on theirs. Any structure in which whole planes of the film had slid was set aside, even if lower, since these values are for the unfaulted film. The guest may be lower between the atoms, on top of the face, or where a neighbour has filled the site, none of which is sought here, and nor is any barrier.", "known_errors": ["Our check against measurements, mostly quoted ones, had only lone atoms in pure metals, with no halogen and only two on a lattice site. It added the interstitials' zero-point energies. For the deepest H's energy against the enthalpy of solution in the bulk, in 14 cases (H), rev-vdW-DF2 was off by a mean 0.11 eV (24% of their mean size), and by 21% in the changes between them, which met our mark. The first figure is 42% in RPBE, 52% in BEEF-vdW and 23% in r²SCAN+rVV10. For the face's state against the deepest, beside the enthalpy of segregation, in 15 cases (C, S, Si and H), rev-vdW-DF2 was off by a mean 0.29 eV (23% of their mean size), and by 56% in the changes between them, which missed our mark. The first figure is 25% in RPBE, 25% in BEEF-vdW and 30% in r²SCAN+rVV10. Those on a lattice site were off by 0.70 eV (50%) and 0.75 eV (79%), against measurements that we had marked beforehand as weak.", "In random samples, the differences between a case's states and tops moved by a mean 0.01 eV (1% of their mean size) and at most 0.10 eV, in 174 cases, with two more k-points each way in rev-vdW-DF2. Lone atoms' formation energies then moved by a mean 0.01 eV (1% of their mean size) and at most 0.14 eV, in 171 cases. The Bader charges' grid wasn't tested.", "Our DFT code, a second code with its own datasets, differed on the energies between states and tops by a mean 0.02 eV (1% of their mean size) and at most 0.14 eV, in 122 cases, and in r²SCAN+rVV10 by a mean 0.02 eV (1% of their mean size) and at most 0.15 eV, in 122 cases. It didn't repeat the formation energies.", "On lattice sites, a larger slab moved those differences in rev-vdW-DF2 by a mean 0.11 eV (13% of their mean size) and at most 0.53 eV, in 18 cases, and the formation energies by a mean 0.09 eV (5% of their mean size) and at most 0.59 eV, in 20 cases.", "Between the atoms, a larger slab moved those differences in rev-vdW-DF2 by a mean 0.08 eV (4% of their mean size) and at most 0.37 eV, in 9 cases, and the formation energies by a mean 0.05 eV (4% of their mean size) and at most 0.20 eV, in 9 cases.", "With three times the starts, on the same potential, 1 of 119 states and 1 of 15 tops were new or over 0.05 eV lower."], "sites": [{"site_under_the_outermost_atoms_Å": 0.0, "the_guest_lies": "in the site", "formation_energy_eV": {"rev-vdW-DF2": 0.63, "RPBE": 0.38, "BEEF-vdW": 0.39, "r²SCAN+rVV10": 0.62, "range": "0.25 eV, 50% of their mean size", "signs": "agree"}, "energy_over_that_at_4.5_Å_eV": {"rev-vdW-DF2": -0.62, "RPBE": -0.88, "BEEF-vdW": -1.03, "r²SCAN+rVV10": -0.81, "range": "0.41 eV, 49% of their mean size", "signs": "agree"}, "in_rev-vdW-DF2": {"move_off_the_site_Å": 0.24, "height_over_the_clean_face's_outermost_atoms_Å": 0.17, "nearest_neighbours_Å": {"Si": [2.34, 2.81], "Mo": [2.7, 2.75]}, "bader_charge_e": -0.8, "largest_move_of_a_film_atom_Å": 0.11, "it_and_its_neighbours_Å": "Pt 0.00 0.00 0.17; Si -2.28 -0.52 0.03; Mo 1.40 -1.85 -1.22; Mo -1.02 -0.14 -2.38; Si 1.44 0.58 -2.17"}}, {"site_under_the_outermost_atoms_Å": 0.6, "the_guest_lies": "in the site", "formation_energy_eV": {"rev-vdW-DF2": 0.34, "RPBE": 0.15, "BEEF-vdW": 0.19, "r²SCAN+rVV10": 0.34, "range": "0.19 eV, 75% of their mean size", "signs": "agree"}, "energy_over_that_at_4.5_Å_eV": {"rev-vdW-DF2": -0.92, "RPBE": -1.11, "BEEF-vdW": -1.23, "r²SCAN+rVV10": -1.09, "range": "0.31 eV, 29% of their mean size", "signs": "agree"}, "in_rev-vdW-DF2": {"move_off_the_site_Å": 0.26, "height_over_the_clean_face's_outermost_atoms_Å": -0.33, "nearest_neighbours_Å": {"Si": [2.41, 2.6, 2.67], "Mo": [2.76, 2.77, 2.86]}, "bader_charge_e": -0.86, "largest_move_of_a_film_atom_Å": 0.15, "it_and_its_neighbours_Å": "Pt 0.00 0.00 -0.33; Si 2.36 -0.35 0.04; Si -1.80 0.67 -2.09; Si 1.22 0.43 -2.66; Mo -1.96 -1.74 -1.20; Mo 1.25 -2.05 -1.70; Mo -0.04 2.50 -1.73"}}, {"site_under_the_outermost_atoms_Å": 2.7, "the_guest_lies": "in the site", "formation_energy_eV": {"rev-vdW-DF2": 0.87, "RPBE": 0.86, "BEEF-vdW": 1.02, "r²SCAN+rVV10": 0.99, "range": "0.16 eV, 17% of their mean size", "signs": "agree"}, "energy_over_that_at_4.5_Å_eV": {"rev-vdW-DF2": -0.38, "RPBE": -0.4, "BEEF-vdW": -0.4, "r²SCAN+rVV10": -0.44, "range": "0.06 eV, 15% of their mean size", "signs": "agree"}, "in_rev-vdW-DF2": {"move_off_the_site_Å": 0.19, "height_over_the_clean_face's_outermost_atoms_Å": -2.56, "nearest_neighbours_Å": {"Si": [2.54, 2.56, 2.6, 2.62, 2.69, 2.78], "Mo": [2.62, 2.7, 2.76, 2.81, 2.92]}, "bader_charge_e": -1.16, "largest_move_of_a_film_atom_Å": 0.25, "it_and_its_neighbours_Å": "Pt 0.00 0.00 -2.56; Si -1.52 -0.50 -0.58; Si 1.06 1.63 -0.89; Si -0.04 2.21 -3.92; Si -1.80 -1.74 -3.33; Mo 2.54 -0.64 -2.37; Si 1.02 -0.74 -0.18; Mo -1.49 2.02 -1.56; Mo -0.06 -2.60 -1.65; Si 1.23 -2.06 -3.95; Mo -1.86 0.59 -4.59; Mo 1.33 0.31 -5.14"}}, {"site_under_the_outermost_atoms_Å": 4.5, "the_guest_lies": "in the site", "formation_energy_eV": {"rev-vdW-DF2": 1.25, "RPBE": 1.26, "BEEF-vdW": 1.42, "r²SCAN+rVV10": 1.43, "range": "0.18 eV, 13% of their mean size", "signs": "agree"}, "in_rev-vdW-DF2": {"move_off_the_site_Å": 0.05, "height_over_the_clean_face's_outermost_atoms_Å": -4.52, "nearest_neighbours_Å": {"Si": [2.5, 2.52, 2.52, 2.63, 2.67], "Mo": [2.68, 2.7, 2.74, 2.74, 2.8]}, "bader_charge_e": -1.21, "largest_move_of_a_film_atom_Å": 0.19, "it_and_its_neighbours_Å": "Pt 0.00 0.00 -4.52; Si -1.09 -1.48 -6.21; Si -0.07 -2.27 -3.43; Si 1.01 0.36 -2.24; Si -1.32 2.01 -3.44; Si 1.32 0.48 -6.79; Mo 2.56 0.80 -4.55; Mo -2.57 0.54 -5.14; Mo -1.52 -0.39 -2.27; Mo 1.43 -2.02 -5.70; Mo 0.02 2.53 -5.71"}}], "run_times": ["rev-vdW-DF2 single points on a crystal at several volumes in VASP, 3 runs (1 to 9 atoms): 353 to 502 s each on 16 vCPUs (AMD EPYC, Intel Xeon).", "RPBE single points on a crystal at several volumes in VASP, 3 runs (1 to 9 atoms): 21 to 166 s each on 16 vCPUs (AMD EPYC, Intel Xeon).", "BEEF-vdW single points on a crystal at several volumes in VASP, 3 runs (1 to 9 atoms): 395 to 733 s each on 16 vCPUs (AMD EPYC).", "r²SCAN+rVV10 single points on a crystal at several volumes in VASP, 3 runs (1 to 9 atoms): 132 to 584 s each on 16 vCPUs (AMD EPYC).", "a search with the learned potential PET-MAD, 5 runs (58 atoms): 49 to 81 s each on 16 vCPUs (AMD EPYC).", "rev-vdW-DF2 relaxation of a slab in VASP, with the learned potential PET-MAD choosing the steps, 8 runs (58 atoms): 481 to 1,249 s each on 16 vCPUs (AMD EPYC, Intel Xeon).", "rev-vdW-DF2 single point on a slab in VASP, with Bader's charges by critic2, 6 runs (58 atoms): 260 to 672 s each on 16 vCPUs (AMD EPYC, Intel Xeon).", "RPBE, BEEF-vdW and r²SCAN+rVV10 single points on a slab in VASP, 5 runs (58 atoms): 1,369 to 2,331 s each on 16 vCPUs (AMD EPYC, Intel Xeon).", "rev-vdW-DF2 test for spin in VASP, 5 runs (58 atoms): 813 to 1,294 s each on 16 vCPUs (AMD EPYC, Intel Xeon)."]}